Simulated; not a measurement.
{"formula": "Y2NiGaGe5", "space_group": "Amm2", "property": "electric field gradients and quadrupole couplings", "method": {"name": "r²SCAN", "program": "our DFT code", "known_error": "In our tests on 74 crystals, 83 quadrupole couplings of various elements lay typically 10% from the measured ones, and within 25% four times in five, though small ones can be far off."}, "notes": ["The gradients are for atoms at rest. Vzz is the tensor's principal value of largest size. A coupling is the size of eQVzz/h, for the isotope's tabulated quadrupole moment Q (Stone, IAEA, INDC(NDS)-0833, 2021). A site's number counts its element's sites in the structure's order.", "The gradient at Ni is less sure than the known error says. In our repeats of gradients over 0.3 × 10²¹ V/m² that passed our other checks, our DFT code's and VASP's sizes differed by over a quarter at 17 of 48 sites of Ni and 12 of 44 of Ir, against 4% of all others."], "caution": "Some of these results are doubtful; see the notes after them.", "structure": {"cell": {"a": 4.051, "b": 3.946, "c": 21.627}, "sites": [["Y", "2a", 0, 0, 0], ["Y", "2a", 0, 0, 0.3349], ["Ni", "2b", 0.5, 0, 0.5566], ["Ga", "2a", 0, 0, 0.616], ["Ge", "2a", 0, 0, 0.7297], ["Ge", "2b", 0.5, 0, 0.1125], ["Ge", "2b", 0.5, 0, 0.2287], ["Ge", "2b", 0.5, 0, 0.4511], ["Ge", "2b", 0.5, 0, 0.8792]], "relaxed_in": "r²SCAN", "starting_structure": "a calculated one, made by putting other elements into a structure from the Materials Project or the Crystallography Open Database and relaxing it with the learned potential PET-OMat"}, "values": {"sites": {"Y1": {"Vzz_1e21_V_per_m2": 3.41, "asymmetry": 0.84}, "Y2": {"Vzz_1e21_V_per_m2": -2.52, "asymmetry": 0.8}, "Ni": {"Vzz_1e21_V_per_m2": -1.98, "asymmetry": 0.45, "isotope": "61Ni", "quadrupole_coupling_size_MHz": 7.74, "highest_NQR_line_MHz": 4.0}, "Ga": {"Vzz_1e21_V_per_m2": 10.4, "asymmetry": 0.65, "Vzz_axis": "along b", "isotope": "69Ga", "quadrupole_coupling_size_MHz": 42.8, "highest_NQR_line_MHz": 22.9}, "Ge1": {"Vzz_1e21_V_per_m2": -17.6, "asymmetry": 0.36, "isotope": "73Ge", "quadrupole_coupling_size_MHz": 83.3, "highest_NQR_line_MHz": 13.7}, "Ge2": {"Vzz_1e21_V_per_m2": 10.8, "asymmetry": 0.29, "isotope": "73Ge", "quadrupole_coupling_size_MHz": 51.4, "highest_NQR_line_MHz": 8.51}, "Ge3": {"Vzz_1e21_V_per_m2": -9.5, "asymmetry": 0.66, "isotope": "73Ge", "quadrupole_coupling_size_MHz": 45.0, "highest_NQR_line_MHz": 7.23}, "Ge4": {"Vzz_1e21_V_per_m2": 5.17, "asymmetry": 0.44, "isotope": "73Ge", "quadrupole_coupling_size_MHz": 24.5, "highest_NQR_line_MHz": 4.02}, "Ge5": {"Vzz_1e21_V_per_m2": -9.13, "asymmetry": 0.19, "isotope": "73Ge", "quadrupole_coupling_size_MHz": 43.3, "highest_NQR_line_MHz": 7.19}}}, "ground_state": {"method": "r²SCAN", "program": "our DFT code", "energy_above_hull_meV_per_atom": 35, "magnetic_order": "none"}, "notes_on_the_results": {"notes": ["By Löwdin's projections, Ga's p orbital along the axis of Vzz holds 0.61 electrons, and the two across it 0.78 each on average. These counts move charge from anions to cations, so they compare only between sites with like neighbours, and to about 0.03 electron. In our tests an imbalance of under 0.2 electron followed the gradient poorly.", "At Y1, Y2, Ni, Ge1, Ge2, Ge3, Ge4 and Ge5, a coarser mesh of k-points may change the gradient by up to a quarter, or by 0.04 × 10²¹ V/m² where it is small.", "Where the asymmetry is near 1, Vzz's sign and axis say little."]}, "run_times": {"this_property": ["Our DFT code, r²SCAN single point with electric field gradients, 2 runs (9 atoms): 24 s (1,404 k-points) and 46 s (2,520 k-points) on 16 vCPUs (AMD EPYC).", "Our DFT code, r²SCAN single point (9 atoms, 560 k-points): 65 s on 4 vCPUs (AMD EPYC).", "Together these used 23 vCPU-minutes."]}}